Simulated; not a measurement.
{"material": "amorphous Pr₂Zr₂O₇ on GaN", "family": "amorphous insulators on GaN and silicon carbide", "design": {"channel": "GaN", "host": "Zr", "guest": "Pr", "share": 0.5, "nitrogen": 0}, "what": "one periodic stack of amorphous Pr₂Zr₂O₇ and GaN(0001), with two interfaces", "formula": "Ga120Pr18Zr18H18N120O72", "method": "Quenched from the melt with the learned potential PET-MAD, and partly relaxed in r²SCAN (our DFT code) with the channel's inner planes held. The barriers use this stack's line-up, HSE06 edges for the channel, and dielectric-dependent PBE0 edges for the vibrating glass. The channel is two mirrored halves, whose backs are capped with hydrogen and face each other across a gap.", "check_against_measurements": {"summary": "Barriers for holes were compared with 18 photoemission values from three groups, mostly of simple oxides on GaN. A change of insulator within one group's values was 0.63 eV off, against 1.03 eV for predicting no change, but among the metal oxides alone it was hardly better than predicting no change. Barriers for electrons failed the same check (1.6 eV off, no better than no change), and oxynitrides, the interface's own dipole and the other properties are unchecked.", "properties": {"barrier for holes": {"bar": "missed, with an error in a change of 0.63 eV, where 0.5 was allowed and predicting no change gives 1.03", "least_change_taken_as_resolved": "0.65 eV"}}, "failed": {"barrier for electrons": "an error in a change of 1.63 eV, against a bar of 0.50 and 1.60 for predicting no change"}}, "known_limit": "Against 12 measured cases on GaN and SiC, ten of this method's conduction edges were within about 0.8 eV, as often high as low. MgO's was about 3 eV too low, and that of an oxide of Al and Ti 1.5 eV too high. So a change in the barrier for electrons between insulators was no better than predicting none. Where our DFT code holds a lanthanide's 4f shell in the core, it uses pslibrary's PAW files with an added f projector. That projector was set by agreement with VASP, so a repeat in VASP isn't wholly independent.", "caveats": ["The learned potential treated Pr as La. DFT has Pr with its 4f shell in the core, so the edges leave out any 4f levels.", "By our own rule, a cell is partly crystallised if its cations' strongest Bragg peak is over half a perfect crystal's. Glassy ones have 0.15 to 0.4 of it, and some lie between.", "The hybrid's gaps of these glasses can miss those of real films by about 2 eV either way. Silica's is 9.9 eV against a measured 8.9 (Afanas'ev and Stesmans, 2000), and MgO's barriers on GaN are 2.3 eV for holes and 0.1 for electrons, against a measured 1.2 and 2.8 (Supardan and colleagues, 2019)."], "against_photoemission": "This very pair wasn't compared. In the check's ZrO₂ on GaN, the insulator's conduction edge over the channel's valence edge is 0.32 eV below one group's measured value, and the barrier for holes is 0.75 eV above one group's measured value. This design may miss by another amount.", "quench_ps": 14.1, "partly_crystallised": false, "strongest_bragg_peak_of_the_cations": 0.398, "barriers_ev": {"electrons": 1.668, "holes": 0.731}, "r2scan_gap_at_one_k_point_ev": 2.396, "largest_force_left_ev_angstrom": 0.04, "structure_from_learned_potential": {"lattice_angstrom": [[9.567, 5.524, 0.0], [-9.567, 5.524, 0.0], [0.0, 0.0, 45.613]], "sites_fractional": [["Ga", 0.0042, 0.5001, 0.6166], ["Ga", 0.1693, 0.8309, 0.6124], ["Ga", 0.9932, 0.9942, 0.6152], ["Ga", 0.1695, 0.3348, 0.617], ["Ga", 0.3333, 0.6662, 0.6144], ["Ga", 0.3219, 0.1555, 0.614], ["Ga", 0.4978, 0.4881, 0.6155], ["Ga", 0.6608, 0.8304, 0.6156], ["Ga", 0.4948, 0.9965, 0.6141], ["Ga", 0.6551, 0.3204, 0.6166], ["Ga", 0.8321, 0.665, 0.6064], ["Ga", 0.8392, 0.1668, 0.6159], ["N", 0.1649, 0.6625, 0.6001], ["N", 0.3301, 0.9974, 0.599], ["N", 0.1582, 0.1631, 0.6015], ["N", 0.3366, 0.499, 0.6016], ["N", 0.4983, 0.8314, 0.6003], ["N", 0.4932, 0.3218, 0.6005], ["N", 0.6627, 0.662, 0.6013], ["N", 0.8292, 0.9954, 0.6013], ["N", 0.6698, 0.1645, 0.6017], ["N", 0.8291, 0.4937, 0.6035], ["N", 0.0, 0.8314, 0.5997], ["N", 0.0027, 0.335, 0.6015], ["Ga", 0.1666, 0.6656, 0.5577], ["Ga", 0.3338, 0.0005, 0.5571], ["Ga", 0.1657, 0.167, 0.5585], ["Ga", 0.3332, 0.4995, 0.5586], ["Ga", 0.4996, 0.8332, 0.558], ["Ga", 0.4992, 0.3317, 0.5581], ["Ga", 0.6636, 0.6663, 0.5575], ["Ga", 0.8327, 0.9998, 0.5585], ["Ga", 0.6675, 0.1662, 0.5587], ["Ga", 0.833, 0.4964, 0.558], ["Ga", 0.0021, 0.8355, 0.5567], ["Ga", 0.0007, 0.3333, 0.5587], ["N", 0.0, 0.5, 0.5442], ["N", 0.1667, 0.8333, 0.5442], ["N", 0.0, 0.0, 0.5442], ["N", 0.1667, 0.3333, 0.5442], ["N", 0.3333, 0.6667, 0.5442], ["N", 0.3333, 0.1667, 0.5442], ["N", 0.5, 0.5, 0.5442], ["N", 0.6667, 0.8333, 0.5442], ["N", 0.5, 0.0, 0.5442], ["N", 0.6667, 0.3333, 0.5442], ["N", 0.8333, 0.6667, 0.5442], ["N", 0.8333, 0.1667, 0.5442], ["Ga", 0.0, 0.5, 0.5012], ["Ga", 0.1667, 0.8333, 0.5012], ["Ga", 0.0, 0.0, 0.5012], ["Ga", 0.1667, 0.3333, 0.5012], ["Ga", 0.3333, 0.6667, 0.5012], ["Ga", 0.3333, 0.1667, 0.5012], ["Ga", 0.5, 0.5, 0.5012], ["Ga", 0.6667, 0.8333, 0.5012], ["Ga", 0.5, 0.0, 0.5012], ["Ga", 0.6667, 0.3333, 0.5012], ["Ga", 0.8333, 0.6667, 0.5012], ["Ga", 0.8333, 0.1667, 0.5012], ["N", 0.1667, 0.6667, 0.4872], ["N", 0.3333, 1.0, 0.4872], ["N", 0.1667, 0.1667, 0.4872], ["N", 0.3333, 0.5, 0.4872], ["N", 0.5, 0.8333, 0.4872], ["N", 0.5, 0.3333, 0.4872], ["N", 0.6667, 0.6667, 0.4872], ["N", 0.8333, 1.0, 0.4872], ["N", 0.6667, 0.1667, 0.4872], ["N", 0.8333, 0.5, 0.4872], ["N", 0.0, 0.8333, 0.4872], ["N", 1.0, 0.3333, 0.4872], ["Ga", 0.1667, 0.6667, 0.4443], ["Ga", 0.3333, 1.0, 0.4443], ["Ga", 0.1667, 0.1667, 0.4443], ["Ga", 0.3333, 0.5, 0.4443], ["Ga", 0.5, 0.8333, 0.4443], ["Ga", 0.5, 0.3333, 0.4443], ["Ga", 0.6667, 0.6667, 0.4443], ["Ga", 0.8333, 1.0, 0.4443], ["Ga", 0.6667, 0.1667, 0.4443], ["Ga", 0.8333, 0.5, 0.4443], ["Ga", 0.0, 0.8333, 0.4443], ["Ga", 1.0, 0.3333, 0.4443], ["N", 0.0, 0.5, 0.4303], ["N", 0.1667, 0.8333, 0.4303], ["N", 0.0, 0.0, 0.4303], ["N", 0.1667, 0.3333, 0.4303], ["N", 0.3333, 0.6667, 0.4303], ["N", 0.3333, 0.1667, 0.4303], ["N", 0.5, 0.5, 0.4303], ["N", 0.6667, 0.8333, 0.4303], ["N", 0.5, 0.0, 0.4303], ["N", 0.6667, 0.3333, 0.4303], ["N", 0.8333, 0.6667, 0.4303], ["N", 0.8333, 0.1667, 0.4303], ["Ga", 0.0, 0.5, 0.3874], ["Ga", 0.1667, 0.8333, 0.3874], ["Ga", 0.0, 0.0, 0.3874], ["Ga", 0.1667, 0.3333, 0.3874], ["Ga", 0.3333, 0.6667, 0.3874], ["Ga", 0.3333, 0.1667, 0.3874], ["Ga", 0.5, 0.5, 0.3874], ["Ga", 0.6667, 0.8333, 0.3874], ["Ga", 0.5, 0.0, 0.3874], ["Ga", 0.6667, 0.3333, 0.3874], ["Ga", 0.8333, 0.6667, 0.3874], ["Ga", 0.8333, 0.1667, 0.3874], ["N", 0.1667, 0.6667, 0.3733], ["N", 0.3333, 1.0, 0.3733], ["N", 0.1667, 0.1667, 0.3733], ["N", 0.3333, 0.5, 0.3733], ["N", 0.5, 0.8333, 0.3733], ["N", 0.5, 0.3333, 0.3733], ["N", 0.6667, 0.6667, 0.3733], ["N", 0.8333, 1.0, 0.3733], ["N", 0.6667, 0.1667, 0.3733], ["N", 0.8333, 0.5, 0.3733], ["N", 0.0, 0.8333, 0.3733], ["N", 1.0, 0.3333, 0.3733], ["H", 0.3333, 1.0, 0.351], ["H", 0.1667, 0.1667, 0.351], ["H", 0.3333, 0.5, 0.351], ["H", 0.5, 0.8333, 0.351], ["H", 0.6667, 0.6667, 0.351], ["H", 0.6667, 0.1667, 0.351], ["H", 0.8333, 0.5, 0.351], ["H", 0.0, 0.8333, 0.351], ["H", 1.0, 0.3333, 0.351], ["Ga", 0.0032, 0.4959, 0.0002], ["Ga", 0.1673, 0.8318, 0.999], ["Ga", 0.9997, 0.9997, 0.9981], ["Ga", 0.1641, 0.3278, 0.9989], ["Ga", 0.3356, 0.6712, 0.0016], ["Ga", 0.3286, 0.1617, 0.0002], ["Ga", 0.4975, 0.5024, 0.0006], ["Ga", 0.6674, 0.8325, 0.008], ["Ga", 0.4987, 0.0029, 0.0024], ["Ga", 0.6689, 0.3314, 0.0002], ["Ga", 0.837, 0.6627, 0.9966], ["Ga", 0.831, 0.1651, 0.0008], ["N", 0.1672, 0.6673, 0.0144], ["N", 0.3297, 0.9966, 0.0148], ["N", 0.1638, 0.1638, 0.0142], ["N", 0.3289, 0.4996, 0.0139], ["N", 0.5027, 0.8367, 0.0156], ["N", 0.4996, 0.3332, 0.013], ["N", 0.6714, 0.666, 0.0134], ["N", 0.8343, 0.9999, 0.0143], ["N", 0.6667, 0.1659, 0.0153], ["N", 0.8351, 0.4985, 0.0134], ["N", 0.9993, 0.8317, 0.0122], ["N", 0.9988, 0.3282, 0.0142], ["Ga", 0.1663, 0.6671, 0.057], ["Ga", 0.3318, 0.9994, 0.0573], ["Ga", 0.1663, 0.1665, 0.0567], ["Ga", 0.332, 0.4992, 0.0568], ["Ga", 0.499, 0.8338, 0.0586], ["Ga", 0.4998, 0.3326, 0.0564], ["Ga", 0.668, 0.6645, 0.0574], ["Ga", 0.836, 0.0021, 0.0577], ["Ga", 0.6672, 0.1672, 0.0576], ["Ga", 0.8338, 0.5001, 0.0564], ["Ga", 0.9999, 0.8331, 0.0558], ["Ga", 0.0006, 0.3332, 0.0569], ["N", 0.0, 0.5, 0.071], ["N", 0.1667, 0.8333, 0.071], ["N", 0.0, 0.0, 0.071], ["N", 0.1667, 0.3333, 0.071], ["N", 0.3333, 0.6667, 0.071], ["N", 0.3333, 0.1667, 0.071], ["N", 0.5, 0.5, 0.071], ["N", 0.6667, 0.8333, 0.071], ["N", 0.5, 0.0, 0.071], ["N", 0.6667, 0.3333, 0.071], ["N", 0.8333, 0.6667, 0.071], ["N", 0.8333, 0.1667, 0.071], ["Ga", 0.0, 0.5, 0.1139], ["Ga", 0.1667, 0.8333, 0.1139], ["Ga", 0.0, 0.0, 0.1139], ["Ga", 0.1667, 0.3333, 0.1139], ["Ga", 0.3333, 0.6667, 0.1139], ["Ga", 0.3333, 0.1667, 0.1139], ["Ga", 0.5, 0.5, 0.1139], ["Ga", 0.6667, 0.8333, 0.1139], ["Ga", 0.5, 0.0, 0.1139], ["Ga", 0.6667, 0.3333, 0.1139], ["Ga", 0.8333, 0.6667, 0.1139], ["Ga", 0.8333, 0.1667, 0.1139], ["N", 0.1667, 0.6667, 0.1279], ["N", 0.3333, 1.0, 0.1279], ["N", 0.1667, 0.1667, 0.1279], ["N", 0.3333, 0.5, 0.1279], ["N", 0.5, 0.8333, 0.1279], ["N", 0.5, 0.3333, 0.1279], ["N", 0.6667, 0.6667, 0.1279], ["N", 0.8333, 1.0, 0.1279], ["N", 0.6667, 0.1667, 0.1279], ["N", 0.8333, 0.5, 0.1279], ["N", 0.0, 0.8333, 0.1279], ["N", 1.0, 0.3333, 0.1279], ["Ga", 0.1667, 0.6667, 0.1708], ["Ga", 0.3333, 1.0, 0.1708], ["Ga", 0.1667, 0.1667, 0.1708], ["Ga", 0.3333, 0.5, 0.1708], ["Ga", 0.5, 0.8333, 0.1708], ["Ga", 0.5, 0.3333, 0.1708], ["Ga", 0.6667, 0.6667, 0.1708], ["Ga", 0.8333, 1.0, 0.1708], ["Ga", 0.6667, 0.1667, 0.1708], ["Ga", 0.8333, 0.5, 0.1708], ["Ga", 0.0, 0.8333, 0.1708], ["Ga", 1.0, 0.3333, 0.1708], ["N", 0.0, 0.5, 0.1849], ["N", 0.1667, 0.8333, 0.1849], ["N", 0.0, 0.0, 0.1849], ["N", 0.1667, 0.3333, 0.1849], ["N", 0.3333, 0.6667, 0.1849], ["N", 0.3333, 0.1667, 0.1849], ["N", 0.5, 0.5, 0.1849], ["N", 0.6667, 0.8333, 0.1849], ["N", 0.5, 0.0, 0.1849], ["N", 0.6667, 0.3333, 0.1849], ["N", 0.8333, 0.6667, 0.1849], ["N", 0.8333, 0.1667, 0.1849], ["Ga", 0.0, 0.5, 0.2278], ["Ga", 0.1667, 0.8333, 0.2278], ["Ga", 0.0, 0.0, 0.2278], ["Ga", 0.1667, 0.3333, 0.2278], ["Ga", 0.3333, 0.6667, 0.2278], ["Ga", 0.3333, 0.1667, 0.2278], ["Ga", 0.5, 0.5, 0.2278], ["Ga", 0.6667, 0.8333, 0.2278], ["Ga", 0.5, 0.0, 0.2278], ["Ga", 0.6667, 0.3333, 0.2278], ["Ga", 0.8333, 0.6667, 0.2278], ["Ga", 0.8333, 0.1667, 0.2278], ["N", 0.1667, 0.6667, 0.2418], ["N", 0.3333, 1.0, 0.2418], ["N", 0.1667, 0.1667, 0.2418], ["N", 0.3333, 0.5, 0.2418], ["N", 0.5, 0.8333, 0.2418], ["N", 0.5, 0.3333, 0.2418], ["N", 0.6667, 0.6667, 0.2418], ["N", 0.8333, 1.0, 0.2418], ["N", 0.6667, 0.1667, 0.2418], ["N", 0.8333, 0.5, 0.2418], ["N", 0.0, 0.8333, 0.2418], ["N", 1.0, 0.3333, 0.2418], ["H", 0.3333, 1.0, 0.2642], ["H", 0.1667, 0.1667, 0.2642], ["H", 0.3333, 0.5, 0.2642], ["H", 0.5, 0.8333, 0.2642], ["H", 0.6667, 0.6667, 0.2642], ["H", 0.6667, 0.1667, 0.2642], ["H", 0.8333, 0.5, 0.2642], ["H", 0.0, 0.8333, 0.2642], ["H", 1.0, 0.3333, 0.2642], ["O", 0.4491, 0.2945, 0.8481], ["Pr", 0.4282, 0.5733, 0.6855], ["O", 0.2793, 0.2929, 0.7712], ["Zr", 0.7803, 0.3367, 0.8738], ["O", 0.181, 0.3573, 0.6571], ["O", 0.5964, 0.2536, 0.9023], ["O", 0.8399, 0.3293, 0.6987], ["Pr", 0.8041, 0.5071, 0.6841], ["O", 0.4143, 0.3736, 0.7086], ["O", 0.1755, 0.8239, 0.9572], ["O", 0.3522, 0.8493, 0.7095], ["O", 0.492, 0.521, 0.9612], ["O", 0.2651, 0.0735, 0.7108], ["O", 0.6502, 0.8157, 0.6557], ["Pr", 0.5313, 0.4621, 0.7527], ["O", 0.4429, 0.529, 0.8428], ["O", 0.8024, 0.1898, 0.9001], ["O", 0.6256, 0.8932, 0.8141], ["Zr", 0.8932, 0.5075, 0.8088], ["O", 0.5831, 0.04, 0.7532], ["O", 0.1606, 0.3169, 0.9583], ["O", 0.8891, 0.0967, 0.8382], ["O", 0.7592, 0.4822, 0.7335], ["Pr", 0.2978, 0.519, 0.9339], ["O", 0.7588, 0.3054, 0.7961], ["O", 0.5247, 0.3619, 0.7965], ["Pr", 0.6124, 0.836, 0.7567], ["O", 0.9982, 0.7729, 0.9044], ["O", 0.4028, 0.7545, 0.8579], ["Zr", 0.3671, 0.8553, 0.933], ["O", 0.0051, 0.2599, 0.7822], ["O", 0.991, 0.5232, 0.7692], ["O", 0.1693, 0.3961, 0.8872], ["O", 0.3141, 0.1465, 0.9602], ["O", 0.7129, 0.6776, 0.7045], ["O", 0.3402, 0.0245, 0.8329], ["Zr", 0.4284, 0.6883, 0.8194], ["Zr", 0.0368, 0.284, 0.8245], ["Pr", 0.0684, 0.107, 0.7504], ["O", 0.7234, 0.9539, 0.7128], ["O", 0.4912, 0.0155, 0.962], ["Zr", 0.3214, 0.2042, 0.8067], ["O", 0.8453, 0.9431, 0.8997], ["Pr", 0.1562, 0.6138, 0.8647], ["O", 0.5592, 0.9478, 0.9138], ["O", 0.8488, 0.8905, 0.7672], ["O", 0.3246, 0.9652, 0.9016], ["O", 0.1707, 0.8498, 0.7562], ["Pr", 0.9257, 0.7203, 0.7462], ["Zr", 0.3264, 0.3678, 0.871], ["O", 0.0336, 0.499, 0.9607], ["Zr", 0.0244, 0.3422, 0.6828], ["Pr", 0.7771, 0.7188, 0.9027], ["O", 0.7468, 0.4647, 0.8466], ["Pr", 0.818, 0.2977, 0.7485], ["O", 0.3737, 0.7177, 0.9623], ["O", 0.1749, 0.5326, 0.7056], ["O", 0.2168, 0.5203, 0.8141], ["O", 0.6315, 0.3061, 0.6574], ["Zr", 0.2012, 0.7025, 0.6831], ["O", 0.0321, 0.7267, 0.699], ["O", 0.2089, 0.6708, 0.9138], ["Pr", 0.6472, 0.0856, 0.6833], ["O", 0.9811, 0.9318, 0.7122], ["Zr", 0.2141, 0.8712, 0.7994], ["O", 0.6653, 0.308, 0.9599], ["Zr", 0.7972, 0.8648, 0.6873], ["O", 0.1675, 0.8281, 0.6524], ["O", 0.8544, 0.647, 0.9563], ["O", 0.5014, 0.4553, 0.655], ["O", 0.4326, 0.6107, 0.7392], ["O", 0.031, 0.2671, 0.7232], ["Pr", 0.6745, 0.9585, 0.8695], ["O", 0.1187, 0.0038, 0.7995], ["O", 0.6141, 0.136, 0.8553], ["O", 0.0129, 0.5122, 0.6576], ["O", 0.9513, 0.4, 0.8436], ["O", 0.4784, 0.005, 0.6528], ["Zr", 0.3817, 0.0076, 0.7365], ["O", 0.5628, 0.6372, 0.7935], ["Pr", 0.1927, 0.4897, 0.7591], ["Zr", 0.4266, 0.1231, 0.8722], ["O", 0.3003, 0.1944, 0.896], ["O", 0.7287, 0.7193, 0.8524], ["O", 0.3623, 0.8085, 0.7931], ["O", 0.4613, 0.4891, 0.9026], ["O", 0.8106, 0.1497, 0.9601], ["Zr", 0.0072, 0.6271, 0.9344], ["O", 0.9097, 0.4915, 0.9002], ["O", 0.1957, 0.25, 0.8339], ["O", 0.8685, 0.1741, 0.6562], ["O", 0.3262, 0.6747, 0.6545], ["O", 0.3792, 0.0821, 0.7781], ["Zr", 0.613, 0.5248, 0.8267], ["O", 0.0738, 0.7023, 0.8236], ["O", 0.985, 0.0037, 0.9583], ["O", 0.2774, 0.1246, 0.6541], ["Pr", 0.568, 0.0776, 0.8047], ["Zr", 0.6591, 0.1485, 0.9352], ["Pr", 0.1454, 0.9908, 0.9267], ["O", 0.5288, 0.1816, 0.7117], ["Pr", 0.975, 0.1697, 0.9257], ["O", 0.8018, 0.6193, 0.7967], ["Zr", 0.1223, 0.945, 0.6808], ["Pr", 0.4867, 0.3384, 0.9369], ["O", 0.9661, 0.9405, 0.6548], ["Zr", 0.4374, 0.25, 0.6815], ["Pr", 0.8672, 0.8849, 0.817]]}, "structure_after_r2scan": {"lattice_angstrom": [[9.567, 5.524, 0.0], [-9.567, 5.524, 0.0], [0.0, 0.0, 45.613]], "sites_fractional": [["Ga", 0.0037, 0.5007, 0.6173], ["Ga", 0.1697, 0.8321, 0.6128], ["Ga", 0.9941, 0.9952, 0.6154], ["Ga", 0.1677, 0.3339, 0.6171], ["Ga", 0.3333, 0.6671, 0.6151], ["Ga", 0.3232, 0.1564, 0.6144], ["Ga", 0.4966, 0.49, 0.6158], ["Ga", 0.6606, 0.8282, 0.6156], ["Ga", 0.4978, 0.9975, 0.6149], ["Ga", 0.6558, 0.3229, 0.6175], ["Ga", 0.8321, 0.6655, 0.6067], ["Ga", 0.8372, 0.1672, 0.6172], ["N", 0.165, 0.6633, 0.6005], ["N", 0.332, 0.9982, 0.5994], ["N", 0.1593, 0.1633, 0.6015], ["N", 0.3347, 0.4993, 0.6017], ["N", 0.4989, 0.8309, 0.6005], ["N", 0.4933, 0.3235, 0.6009], ["N", 0.6623, 0.6607, 0.6007], ["N", 0.829, 0.9961, 0.6019], ["N", 0.6702, 0.1671, 0.6018], ["N", 0.8298, 0.4946, 0.6033], ["N", 0.0003, 0.8321, 0.5999], ["N", 0.0013, 0.3347, 0.6019], ["Ga", 0.1667, 0.6656, 0.5582], ["Ga", 0.3342, 0.0007, 0.5576], ["Ga", 0.1659, 0.1671, 0.5587], ["Ga", 0.333, 0.4997, 0.559], ["Ga", 0.4996, 0.8332, 0.5583], ["Ga", 0.4992, 0.3318, 0.5585], ["Ga", 0.6636, 0.666, 0.5575], ["Ga", 0.8325, 0.0001, 0.5589], ["Ga", 0.6677, 0.1667, 0.5592], ["Ga", 0.833, 0.4963, 0.5584], ["Ga", 0.0022, 0.8356, 0.557], ["Ga", 0.0003, 0.3332, 0.5592], ["N", 0.0, 0.5, 0.5442], ["N", 0.1667, 0.8333, 0.5442], ["N", 0.0, 0.0, 0.5442], ["N", 0.1667, 0.3333, 0.5442], ["N", 0.3333, 0.6667, 0.5442], ["N", 0.3333, 0.1667, 0.5442], ["N", 0.5, 0.5, 0.5442], ["N", 0.6667, 0.8333, 0.5442], ["N", 0.5, 0.0, 0.5442], ["N", 0.6667, 0.3333, 0.5442], ["N", 0.8333, 0.6667, 0.5442], ["N", 0.8333, 0.1667, 0.5442], ["Ga", 0.0, 0.5, 0.5012], ["Ga", 0.1667, 0.8333, 0.5012], ["Ga", 0.0, 0.0, 0.5012], ["Ga", 0.1667, 0.3333, 0.5012], ["Ga", 0.3333, 0.6667, 0.5012], ["Ga", 0.3333, 0.1667, 0.5012], ["Ga", 0.5, 0.5, 0.5012], ["Ga", 0.6667, 0.8333, 0.5012], ["Ga", 0.5, 0.0, 0.5012], ["Ga", 0.6667, 0.3333, 0.5012], ["Ga", 0.8333, 0.6667, 0.5012], ["Ga", 0.8333, 0.1667, 0.5012], ["N", 0.1667, 0.6667, 0.4872], ["N", 0.3333, 1.0, 0.4872], ["N", 0.1667, 0.1667, 0.4872], ["N", 0.3333, 0.5, 0.4872], ["N", 0.5, 0.8333, 0.4872], ["N", 0.5, 0.3333, 0.4872], ["N", 0.6667, 0.6667, 0.4872], ["N", 0.8333, 1.0, 0.4872], ["N", 0.6667, 0.1667, 0.4872], ["N", 0.8333, 0.5, 0.4872], ["N", 0.0, 0.8333, 0.4872], ["N", 1.0, 0.3333, 0.4872], ["Ga", 0.1667, 0.6667, 0.4443], ["Ga", 0.3333, 1.0, 0.4443], ["Ga", 0.1667, 0.1667, 0.4443], ["Ga", 0.3333, 0.5, 0.4443], ["Ga", 0.5, 0.8333, 0.4443], ["Ga", 0.5, 0.3333, 0.4443], ["Ga", 0.6667, 0.6667, 0.4443], ["Ga", 0.8333, 1.0, 0.4443], ["Ga", 0.6667, 0.1667, 0.4443], ["Ga", 0.8333, 0.5, 0.4443], ["Ga", 0.0, 0.8333, 0.4443], ["Ga", 1.0, 0.3333, 0.4443], ["N", 0.0, 0.5, 0.4303], ["N", 0.1667, 0.8333, 0.4303], ["N", 0.0, 0.0, 0.4303], ["N", 0.1667, 0.3333, 0.4303], ["N", 0.3333, 0.6667, 0.4303], ["N", 0.3333, 0.1667, 0.4303], ["N", 0.5, 0.5, 0.4303], ["N", 0.6667, 0.8333, 0.4303], ["N", 0.5, 0.0, 0.4303], ["N", 0.6667, 0.3333, 0.4303], ["N", 0.8333, 0.6667, 0.4303], ["N", 0.8333, 0.1667, 0.4303], ["Ga", 0.0, 0.5, 0.3874], ["Ga", 0.1667, 0.8333, 0.3874], ["Ga", 0.0, 0.0, 0.3874], ["Ga", 0.1667, 0.3333, 0.3874], ["Ga", 0.3333, 0.6667, 0.3874], ["Ga", 0.3333, 0.1667, 0.3874], ["Ga", 0.5, 0.5, 0.3874], ["Ga", 0.6667, 0.8333, 0.3874], ["Ga", 0.5, 0.0, 0.3874], ["Ga", 0.6667, 0.3333, 0.3874], ["Ga", 0.8333, 0.6667, 0.3874], ["Ga", 0.8333, 0.1667, 0.3874], ["N", 0.1667, 0.6667, 0.3733], ["N", 0.3333, 1.0, 0.3733], ["N", 0.1667, 0.1667, 0.3733], ["N", 0.3333, 0.5, 0.3733], ["N", 0.5, 0.8333, 0.3733], ["N", 0.5, 0.3333, 0.3733], ["N", 0.6667, 0.6667, 0.3733], ["N", 0.8333, 1.0, 0.3733], ["N", 0.6667, 0.1667, 0.3733], ["N", 0.8333, 0.5, 0.3733], ["N", 0.0, 0.8333, 0.3733], ["N", 1.0, 0.3333, 0.3733], ["H", 0.3333, 1.0, 0.351], ["H", 0.1667, 0.1667, 0.351], ["H", 0.3333, 0.5, 0.351], ["H", 0.5, 0.8333, 0.351], ["H", 0.6667, 0.6667, 0.351], ["H", 0.6667, 0.1667, 0.351], ["H", 0.8333, 0.5, 0.351], ["H", 0.0, 0.8333, 0.351], ["H", 1.0, 0.3333, 0.351], ["Ga", 0.0063, 0.5016, 0.9996], ["Ga", 0.1711, 0.8378, 0.9985], ["Ga", 0.0034, 0.0053, 0.9975], ["Ga", 0.1676, 0.3334, 0.9984], ["Ga", 0.3389, 0.6771, 0.0011], ["Ga", 0.3327, 0.1676, 0.9999], ["Ga", 0.4995, 0.5068, 0.0006], ["Ga", 0.6696, 0.8362, 0.0072], ["Ga", 0.5024, 0.0082, 0.002], ["Ga", 0.6708, 0.3362, 1.0], ["Ga", 0.8401, 0.6675, 0.996], ["Ga", 0.8337, 0.1702, 0.0004], ["N", 0.1704, 0.6728, 0.0142], ["N", 0.3332, 0.0018, 0.0147], ["N", 0.1673, 0.1692, 0.0141], ["N", 0.3313, 0.505, 0.0141], ["N", 0.506, 0.8418, 0.0156], ["N", 0.5024, 0.3381, 0.0134], ["N", 0.6744, 0.6704, 0.0134], ["N", 0.8368, 0.0042, 0.0139], ["N", 0.67, 0.1711, 0.0152], ["N", 0.8381, 0.5032, 0.0132], ["N", 0.0023, 0.8366, 0.012], ["N", 0.0018, 0.3333, 0.0139], ["Ga", 0.1666, 0.6678, 0.0567], ["Ga", 0.3321, 0.9999, 0.057], ["Ga", 0.1667, 0.1673, 0.0564], ["Ga", 0.3319, 0.4998, 0.0566], ["Ga", 0.4993, 0.8343, 0.0582], ["Ga", 0.5001, 0.3332, 0.0563], ["Ga", 0.6685, 0.6653, 0.0571], ["Ga", 0.8362, 0.0026, 0.0573], ["Ga", 0.6674, 0.1678, 0.0573], ["Ga", 0.8342, 0.5007, 0.0561], ["Ga", 0.0003, 0.8337, 0.0554], ["Ga", 0.001, 0.3339, 0.0565], ["N", 0.0, 0.5, 0.071], ["N", 0.1667, 0.8333, 0.071], ["N", 0.0, 0.0, 0.071], ["N", 0.1667, 0.3333, 0.071], ["N", 0.3333, 0.6667, 0.071], ["N", 0.3333, 0.1667, 0.071], ["N", 0.5, 0.5, 0.071], ["N", 0.6667, 0.8333, 0.071], ["N", 0.5, 0.0, 0.071], ["N", 0.6667, 0.3333, 0.071], ["N", 0.8333, 0.6667, 0.071], ["N", 0.8333, 0.1667, 0.071], ["Ga", 0.0, 0.5, 0.1139], ["Ga", 0.1667, 0.8333, 0.1139], ["Ga", 0.0, 0.0, 0.1139], ["Ga", 0.1667, 0.3333, 0.1139], ["Ga", 0.3333, 0.6667, 0.1139], ["Ga", 0.3333, 0.1667, 0.1139], ["Ga", 0.5, 0.5, 0.1139], ["Ga", 0.6667, 0.8333, 0.1139], ["Ga", 0.5, 0.0, 0.1139], ["Ga", 0.6667, 0.3333, 0.1139], ["Ga", 0.8333, 0.6667, 0.1139], ["Ga", 0.8333, 0.1667, 0.1139], ["N", 0.1667, 0.6667, 0.1279], ["N", 0.3333, 1.0, 0.1279], ["N", 0.1667, 0.1667, 0.1279], ["N", 0.3333, 0.5, 0.1279], ["N", 0.5, 0.8333, 0.1279], ["N", 0.5, 0.3333, 0.1279], ["N", 0.6667, 0.6667, 0.1279], ["N", 0.8333, 1.0, 0.1279], ["N", 0.6667, 0.1667, 0.1279], ["N", 0.8333, 0.5, 0.1279], ["N", 0.0, 0.8333, 0.1279], ["N", 1.0, 0.3333, 0.1279], ["Ga", 0.1667, 0.6667, 0.1708], ["Ga", 0.3333, 1.0, 0.1708], ["Ga", 0.1667, 0.1667, 0.1708], ["Ga", 0.3333, 0.5, 0.1708], ["Ga", 0.5, 0.8333, 0.1708], ["Ga", 0.5, 0.3333, 0.1708], ["Ga", 0.6667, 0.6667, 0.1708], ["Ga", 0.8333, 1.0, 0.1708], ["Ga", 0.6667, 0.1667, 0.1708], ["Ga", 0.8333, 0.5, 0.1708], ["Ga", 0.0, 0.8333, 0.1708], ["Ga", 1.0, 0.3333, 0.1708], ["N", 0.0, 0.5, 0.1849], ["N", 0.1667, 0.8333, 0.1849], ["N", 0.0, 0.0, 0.1849], ["N", 0.1667, 0.3333, 0.1849], ["N", 0.3333, 0.6667, 0.1849], ["N", 0.3333, 0.1667, 0.1849], ["N", 0.5, 0.5, 0.1849], ["N", 0.6667, 0.8333, 0.1849], ["N", 0.5, 0.0, 0.1849], ["N", 0.6667, 0.3333, 0.1849], ["N", 0.8333, 0.6667, 0.1849], ["N", 0.8333, 0.1667, 0.1849], ["Ga", 0.0, 0.5, 0.2278], ["Ga", 0.1667, 0.8333, 0.2278], ["Ga", 0.0, 0.0, 0.2278], ["Ga", 0.1667, 0.3333, 0.2278], ["Ga", 0.3333, 0.6667, 0.2278], ["Ga", 0.3333, 0.1667, 0.2278], ["Ga", 0.5, 0.5, 0.2278], ["Ga", 0.6667, 0.8333, 0.2278], ["Ga", 0.5, 0.0, 0.2278], ["Ga", 0.6667, 0.3333, 0.2278], ["Ga", 0.8333, 0.6667, 0.2278], ["Ga", 0.8333, 0.1667, 0.2278], ["N", 0.1667, 0.6667, 0.2418], ["N", 0.3333, 1.0, 0.2418], ["N", 0.1667, 0.1667, 0.2418], ["N", 0.3333, 0.5, 0.2418], ["N", 0.5, 0.8333, 0.2418], ["N", 0.5, 0.3333, 0.2418], ["N", 0.6667, 0.6667, 0.2418], ["N", 0.8333, 1.0, 0.2418], ["N", 0.6667, 0.1667, 0.2418], ["N", 0.8333, 0.5, 0.2418], ["N", 0.0, 0.8333, 0.2418], ["N", 1.0, 0.3333, 0.2418], ["H", 0.3333, 1.0, 0.2642], ["H", 0.1667, 0.1667, 0.2642], ["H", 0.3333, 0.5, 0.2642], ["H", 0.5, 0.8333, 0.2642], ["H", 0.6667, 0.6667, 0.2642], ["H", 0.6667, 0.1667, 0.2642], ["H", 0.8333, 0.5, 0.2642], ["H", 0.0, 0.8333, 0.2642], ["H", 1.0, 0.3333, 0.2642], ["O", 0.4607, 0.3158, 0.8487], ["Pr", 0.4482, 0.6014, 0.6867], ["O", 0.2919, 0.321, 0.7711], ["Zr", 0.7922, 0.3579, 0.873], ["O", 0.1712, 0.3485, 0.657], ["O", 0.6097, 0.277, 0.9017], ["O", 0.8459, 0.3374, 0.7005], ["Pr", 0.8081, 0.5131, 0.6865], ["O", 0.4165, 0.3953, 0.7097], ["O", 0.1831, 0.8395, 0.9569], ["O", 0.3391, 0.8683, 0.7095], ["O", 0.4944, 0.5292, 0.9616], ["O", 0.2616, 0.0945, 0.7124], ["O", 0.6518, 0.7946, 0.6551], ["Pr", 0.5447, 0.4872, 0.7526], ["O", 0.4596, 0.5546, 0.8424], ["O", 0.8118, 0.2096, 0.8999], ["O", 0.6419, 0.9236, 0.8129], ["Zr", 0.9096, 0.5313, 0.8087], ["O", 0.5961, 0.0678, 0.7515], ["O", 0.1668, 0.3315, 0.9579], ["O", 0.9043, 0.1173, 0.8397], ["O", 0.7638, 0.4936, 0.736], ["Pr", 0.3064, 0.5332, 0.9336], ["O", 0.771, 0.3264, 0.7982], ["O", 0.5377, 0.3888, 0.7971], ["Pr", 0.6214, 0.861, 0.7572], ["O", 0.0114, 0.7906, 0.9046], ["O", 0.4185, 0.7783, 0.8571], ["Zr", 0.3774, 0.8706, 0.9325], ["O", 0.0122, 0.2695, 0.7824], ["O", 0.0067, 0.5387, 0.7701], ["O", 0.1868, 0.4228, 0.8869], ["O", 0.3244, 0.1612, 0.9602], ["O", 0.7197, 0.6854, 0.7056], ["O", 0.3502, 0.0495, 0.8327], ["Zr", 0.4394, 0.7114, 0.8187], ["Zr", 0.046, 0.3012, 0.8245], ["Pr", 0.0861, 0.1166, 0.7502], ["O", 0.7082, 0.9498, 0.7099], ["O", 0.5012, 0.0275, 0.9621], ["Zr", 0.3349, 0.2325, 0.807], ["O", 0.8567, 0.9644, 0.9007], ["Pr", 0.1689, 0.6296, 0.8643], ["O", 0.57, 0.9633, 0.9137], ["O", 0.8578, 0.9118, 0.765], ["O", 0.3412, 0.9898, 0.9023], ["O", 0.1695, 0.8787, 0.7575], ["Pr", 0.9279, 0.737, 0.7463], ["Zr", 0.3443, 0.3941, 0.871], ["O", 0.0392, 0.5141, 0.9604], ["Zr", 0.029, 0.3495, 0.6838], ["Pr", 0.7877, 0.7379, 0.9017], ["O", 0.7615, 0.4919, 0.847], ["Pr", 0.8377, 0.3148, 0.7511], ["O", 0.3801, 0.7297, 0.9623], ["O", 0.1833, 0.5423, 0.7058], ["O", 0.2355, 0.5473, 0.813], ["O", 0.6335, 0.3181, 0.658], ["Zr", 0.2014, 0.7092, 0.6834], ["O", 0.03, 0.7315, 0.6989], ["O", 0.2208, 0.6881, 0.9136], ["Pr", 0.6514, 0.107, 0.6864], ["O", 0.9838, 0.9416, 0.7117], ["Zr", 0.2219, 0.895, 0.8002], ["O", 0.6665, 0.3184, 0.9598], ["Zr", 0.801, 0.8719, 0.687], ["O", 0.1703, 0.8352, 0.6527], ["O", 0.8586, 0.6571, 0.9557], ["O", 0.4955, 0.4618, 0.6554], ["O", 0.4471, 0.6375, 0.7396], ["O", 0.0407, 0.2779, 0.7243], ["Pr", 0.6873, 0.9782, 0.8688], ["O", 0.1271, 0.033, 0.8006], ["O", 0.6237, 0.1547, 0.855], ["O", 0.0132, 0.5168, 0.6582], ["O", 0.9671, 0.4227, 0.8434], ["O", 0.4923, 0.0017, 0.6534], ["Zr", 0.3855, 0.0313, 0.7368], ["O", 0.5828, 0.6674, 0.7933], ["Pr", 0.2065, 0.4919, 0.7581], ["Zr", 0.4392, 0.1448, 0.8719], ["O", 0.3107, 0.2175, 0.8969], ["O", 0.7406, 0.7504, 0.8522], ["O", 0.3767, 0.8433, 0.7932], ["O", 0.4806, 0.5159, 0.9027], ["O", 0.8162, 0.1624, 0.9598], ["Zr", 0.0167, 0.6439, 0.9336], ["O", 0.9251, 0.5098, 0.8993], ["O", 0.2122, 0.2806, 0.8343], ["O", 0.8624, 0.1777, 0.6575], ["O", 0.3271, 0.6776, 0.6551], ["O", 0.3863, 0.108, 0.7778], ["Zr", 0.631, 0.5546, 0.8262], ["O", 0.0899, 0.7241, 0.8246], ["O", 0.9957, 0.0182, 0.958], ["O", 0.2834, 0.1299, 0.6547], ["Pr", 0.5738, 0.0992, 0.8044], ["Zr", 0.6668, 0.1634, 0.9343], ["Pr", 0.1578, 0.0089, 0.9262], ["O", 0.526, 0.202, 0.7112], ["Pr", 0.9799, 0.1837, 0.9255], ["O", 0.8223, 0.6488, 0.7968], ["Zr", 0.129, 0.9545, 0.6816], ["Pr", 0.4928, 0.3513, 0.9361], ["O", 0.9726, 0.9476, 0.6551], ["Zr", 0.4358, 0.2721, 0.6818], ["Pr", 0.8749, 0.9108, 0.8151]]}, "definitions": "The barrier for holes is the channel's valence edge less the insulator's, and that for electrons is the insulator's conduction edge less the channel's. By our own rule, the glass's valence edge passes over one filled level for every 20 anions, which in oxides usually puts it 0.2 to 0.7 eV under the highest, and with nitrogen can put it further. Its conduction edge passes over up to as many empty levels that are spread over fewer than ten atoms.", "run_times": ["r²SCAN and HSE06 on the channel's crystal in our DFT code (4 atoms): 11 s on 16 vCPUs (Intel Xeon).", "melt, quench and vibrations of the glass with PET-MAD, 6 runs (99 atoms): 1,091 to 2,233 s each on 4 vCPUs (AMD EPYC, Intel Xeon).", "r²SCAN relaxation of the glass in our DFT code, 6 runs (99 atoms): 152 to 2,165 s each on 16 vCPUs (AMD EPYC, Intel Xeon).", "levels of the glass in our DFT code, once with HSE06 and twice with dielectric-dependent PBE0, 6 runs (99 atoms): 219 to 411 s each on 16 vCPUs (AMD EPYC, Intel Xeon).", "melt and quench of the insulator on the channel with PET-MAD, 10 runs (276 atoms): 781 to 1,688 s each on 16 vCPUs (AMD EPYC, Intel Xeon).", "r²SCAN relaxation of the stack in our DFT code, 10 runs (366 atoms): 425 to 1,425 s each on 16 vCPUs (Intel Xeon)."]}